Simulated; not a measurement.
{"formula": "RbTl2ScBr6", "space_group": "R-3", "property": "Bader charges", "method": {"name": "r²SCAN+rVV10, with Bader's analysis of the density", "program": "our DFT code", "known_error": "In our tests on over 100 crystals, our DFT code's and VASP's mean charges of an element differed by 0.01 e in the median, and by about 0.3 e at most, in perchlorates, where our DFT code's match a calculation with all the electrons."}, "notes": ["A Bader charge is not an oxidation state: in a salt it's usually smaller, and in an alloy it also counts how the atoms share the space.", "Our own script averages the atoms' charges, and gives any maximum of the density on a bond between two like atoms of a non-metal or metalloid to those atoms.", "The values leave out spin–orbit coupling.", "The remaining notes are on the crystal's structure and ground state.", "The gap of a halide in r²SCAN+rVV10 is typically 25 to 35% too narrow, by our tests."], "values": {"mean_charges_e": {"Rb": 0.85, "Tl": 0.71, "Sc": 1.93, "Br": -0.7}, "mean_basin_volumes_Å3": {"Rb": 28.7, "Tl": 35.9, "Sc": 10.3, "Br": 39.5}}, "structure": {"cell": {"a": 8.385, "c": 17.606}, "sites": [["Rb", "3a", 0, 0, 0], ["Tl", "6c", 0, 0, 0.269], ["Sc", "3b", 0, 0, 0.5], ["Br", "18f", 0.0306, 0.2711, 0.5871]], "relaxed_in": "r²SCAN+rVV10", "starting_structure": "a calculated one from the Alexandria database"}, "ground_state": {"method": "r²SCAN+rVV10", "program": "our DFT code", "energy_above_hull_meV_per_atom": 45, "magnetic_order": "none"}, "notes_on_the_results": {"notes": ["The basins leave out 3% of the cell, where the density is under 0.001 electrons per bohr³.", "The remaining notes are on the crystal's structure and ground state.", "The crystal's relaxation began in space group R3 with 10 atoms in the primitive cell, and ended within 0.03 Å of the higher symmetry of space group R-3."]}, "run_times": {"this_property": ["Our DFT code, r²SCAN+rVV10 single point with Bader charges (10 atoms, 5×5×5 k-mesh): 37 s on 4 vCPUs (Intel Xeon)."]}}